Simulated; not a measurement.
{"formula": "FeCoRhGa", "space_group": "F-43m", "property": "relaxed structure and formation energy", "method": {"name": "r²SCAN", "program": "dft", "known_error": "On magnetic metals in our tests, it missed measured formation enthalpies by 0.08 eV per atom and volumes by 2% on average. Its competing phases and elements may have used any of our builds. Put on one zero, their energies agreed within 0.13 meV per atom in nine of ten, but about one magnetic run in fifty ended in another state."}, "notes": ["A learned potential took the relaxation's first steps, and DFT finished it. No distortion of lower symmetry was looked for, except any that an order of spins or orbitals brings, so the crystal may be unstable against one.", "The hull is built from a list of measured and predicted phases of these elements, in the same method. Most of those were relaxed by a learned potential and then loosely by DFT, which in a few left the potential's cell as it was.", "In our tests the cohesive energies of 22 transition metals missed by 0.4 eV per atom on average, and a compound carries its elements' errors in proportion.", "The states at the Fermi level are averaged over about 0.1 eV.", "Our list of phases has no other structure of this formula, so none was compared.", "r²SCAN puts the magnetic metals Cr, Fe and Co too low in energy beside many of their compounds, so one that has been made can seem unstable, most of all where that element is among its competing phases. In our tests, the formation energies of CoSb, Co₂P, Zr₂Co, HfCo₂, FeGe, FeSi and Cr₃Si lay about 0.1 to 0.2 eV per atom above measured ones, but those of Pt's alloys with Cr or Fe (CrPt₃, FePt, FePt₃ and Fe₃Pt) lay about as far below.", "r²SCAN can give a metal moments that are too large, or that the real one lacks, and can choose the wrong order."], "values": {"formation_energy_eV_per_atom": -0.405, "energy_above_hull_meV_per_atom": 68, "cohesive_energy_eV_per_atom": 4.82, "band_gap_eV": 0.0, "states_at_fermi_level_per_eV_per_atom": 0.19, "unenhanced_sommerfeld_coefficient_mJ_per_K2_per_mol_of_atoms": 0.45, "density_g_per_cm3": 9.47, "volume_Å3_per_atom": 12.59, "magnetic_order": "ferromagnetic", "kind_of_order_is_decided_in_this_method": true, "net_moment_μB_per_formula_unit": 5.0, "dimensions_of_bonding": 3, "is_polar": false, "nearest_neighbours_Å": {"Co–Ga": 2.54, "Fe–Co": 2.54, "Fe–Rh": 2.54}, "neighbours": {"Fe": "4 Co at 2.54 Å, 4 Rh at 2.54 Å and 6 Ga at 2.93 Å", "Co": "4 Ga at 2.54 Å, 4 Fe at 2.54 Å and 6 Rh at 2.93 Å", "Rh": "4 Fe at 2.54 Å, 4 Ga at 2.54 Å and 6 Co at 2.93 Å", "Ga": "4 Co at 2.54 Å, 4 Rh at 2.54 Å and 6 Fe at 2.93 Å"}, "lowest_mixture_of_other_formulas": [{"formula": "FeCo", "space_group": "Pm-3m", "share_of_atoms": 0.5, "formation_energy_eV_per_atom": -0.219, "structure_is_from": "the Materials Project"}, {"formula": "RhGa", "space_group": "Pm-3m", "share_of_atoms": 0.5, "formation_energy_eV_per_atom": -0.727, "structure_is_from": "the Materials Project"}], "energy_above_that_mixture_meV_per_atom": 68}, "structure": {"cell": {"a": 5.863}, "sites": [["Fe", "4a", 0, 0, 0], ["Co", "4c", 0.25, 0.25, 0.25], ["Rh", "4d", 0.75, 0.75, 0.75], ["Ga", "4b", 0.5, 0.5, 0.5]], "relaxed_in": "r²SCAN", "before_relaxation": {"source": "a calculated one from the Open Quantum Materials Database", "space_group": "F-43m", "cell": {"a": 5.896}, "sites": [["Fe", "4a", 0, 0, 0], ["Co", "4c", 0.25, 0.25, 0.25], ["Rh", "4d", 0.75, 0.75, 0.75], ["Ga", "4b", 0.5, 0.5, 0.5]]}}, "notes_on_the_results": {"notes": ["The formation energy is relative to ferromagnetic bcc Fe, ferromagnetic fcc Co (lower in r²SCAN than its usual form), fcc Rh and α-Ga."]}, "run_times": {"relaxation_and_ground_state": ["The learned potential PET-OMat, first guess at the structure, which DFT may not use (4 atoms): 9 s on 4 vCPUs (Intel Xeon).", "r²SCAN single point, 9 runs: from 4 s (4 atoms, 6×6×6 k-mesh, spin-polarised) to 19 s (8 atoms, 864 k-points, spin-polarised) on 4 vCPUs (AMD EPYC), summing to 94 s.", "r²SCAN single point, 4 runs (16 atoms, 256 k-points, spin-polarised, light settings): 11 to 19 s each on 16 vCPUs, summing to 64 s.", "r²SCAN relaxation (4 atoms, 9×9×9 k-mesh, spin-polarised, 5 steps): 10 s on 4 vCPUs (AMD EPYC).", "r²SCAN relaxation, 3 runs (spin-polarised): from 10 s (4 atoms, 16×16×16 k-mesh, 4 steps) to 13 s (8 atoms, 392 k-points, 5 steps) on 16 vCPUs (AMD EPYC), summing to 35 s.", "r²SCAN single point with band energies, 2 runs (4 atoms, 16×16×16 k-mesh, spin-polarised): 12 s (bands at 15 k-points) and 21 s (bands at 145 k-points) on 4 vCPUs (AMD EPYC).", "Together these used 36 vCPU-minutes."]}}